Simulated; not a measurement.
{"formula": "BaScPd2Ga2", "space_group": "P-3m1", "property": "surface energy and work function", "of": {"face": "(1 0 -1 1)", "terminations": ["Sc, with Pd at 0.55 Å beneath it as cut", "Pd, with BaGa2 at 1.18 Å beneath it as cut"]}, "method": {"name": "r²SCAN on a slab", "program": "dft", "known_error": "In our r²SCAN tests, work functions were 0.2 eV too low on average and up to 0.7 (37 faces of 16 crystals), and five elements' mean surface energies within 21% of measurement; compounds' are untested."}, "notes": ["The surface stress is rough: in our test on one face of a metal, it went from 0.8 to 1.9 N/m with the mesh and the thickness.", "The cut breaks 10.4 Ba–Pd (3.60 Å), 7.8 Sc–Ga (2.93 Å), 7.8 Sc–Pd (2.91 Å), 5.2 Ba–Ga (3.57 Å), 5.2 Pd–Ga (2.58 Å) and 2.6 Ba–Sc (3.84 Å) bonds per nm², for the two new faces together.", "The slab's two sides differ, so its energy and stress are their means, and any pair of numbers is in the order of the terminations.", "The slab is bare and stoichiometric. A learned potential (PET-OMat) chose its cut and starting positions, from which r²SCAN relaxed it, with its middle held. A reconstruction may have been missed, and no other thickness was tried."], "values": {"mean_surface_energy_J_per_m2": 1.02, "work_function_eV": [2.88, 3.27], "mean_tensile_surface_stress_averaged_over_directions_N_per_m": 0.0, "outer_atoms_move_out_from_slab_middle_A": [{"Sc": -0.29}, {"Pd": -0.42}]}, "structure": {"cell": {"a": 4.471, "c": 7.681}, "sites": [["Ba", "1a", 0, 0, 0], ["Sc", "1b", 0, 0, 0.5], ["Pd", "2d", "1/3", "2/3", 0.3257], ["Ga", "2d", "1/3", "2/3", 0.6796]], "relaxed_in": "r²SCAN", "starting_structure": "a calculated one from the Alexandria database", "slab": {"atoms": 30, "thickness_A": 17.3, "surface_cell": {"a": 4.47, "b": 8.89, "gamma": 75.4}}}, "ground_state": {"method": "r²SCAN", "program": "dft", "energy_above_hull_meV_per_atom": 5, "magnetic_order": "none"}, "notes_on_the_results": {"notes": ["Another cut of this face gives 1.02 J/m²."]}, "run_times": {"this_property": ["The learned potential PET-OMat, first guess at the structure, which DFT may not use (6 atoms): 8 s on 4 vCPUs (AMD EPYC).", "The learned potential PET-OMat, screening and relaxations of candidate slabs, 3 runs (at most 112 atoms): from 45 s (1 face) to 3.0 min (12 faces) on 16 vCPUs, summing to 4.6 min.", "r²SCAN relaxation in a fixed cell, 4 runs (cell with vacuum): from 23 s (24 atoms, 45 k-points, 5 steps) to 3.3 min (30 atoms, 45 k-points, 5 steps) on 16 vCPUs, summing to 6.7 min.", "r²SCAN single point, 6 runs: from 22 s (24 atoms, 91 k-points, cell with vacuum) to 4.2 min (60 atoms, 52 k-points, cell with vacuum) on 16 vCPUs, summing to 11 min.", "r²SCAN single point, 2 runs (6 atoms): 2.8 min (1,729 k-points) and 2.8 min (1,768 k-points) on 4 vCPUs (Intel Xeon).", "Together these used 6.4 vCPU-hours.", "These runs were for 4 cuts of its faces together."]}}